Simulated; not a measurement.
{"formula": "Sc6IrO12", "space_group": "R-3", "property": "band gap and magnetic moments under pressure", "method": {"name": "r²SCAN, from cells of slightly less and more volume with the shape and atoms relaxed, at 0 K", "program": "dft", "known_error": "In our tests of r²SCAN on nine mostly stiff crystals without moments, the gap's dE/d ln V was on average 1.0 eV from the measured one and its dE/dP 7 meV per GPa, though a soft crystal's error per GPa can be many times that, and those tests say nothing of a magnet's slopes."}, "notes": ["The slopes leave out spin–orbit coupling, which can change them.", "The remaining notes are on the crystal's structure and ground state.", "With spin–orbit coupling a gap in r²SCAN is usually too narrow, so it needn't be nearer the real one than the gap without.", "The magnetic orders were compared without spin–orbit coupling, which is strong on Ir, and can change which is lowest.", "r²SCAN can choose the wrong magnetic order, or give one to a crystal that really has none."], "caution": "Some of these results are doubtful; see the notes after them.", "values": {"gap_slope_with_pressure_meV_per_GPa": -1.4, "gap_slope_with_log_volume_eV": 0.25, "least_direct_gap_slope_with_log_volume_eV": 0.21, "log_moment_slope_with_log_volume": 0.09, "hydrostatic_bulk_modulus_GPa": 178}, "structure": {"cell": {"a": 9.237, "c": 8.721}, "sites": [["Sc", "18f", 0.0343, 0.2498, 0.64], ["Ir", "3a", 0, 0, 0], ["O", "18f", 0.0271, 0.188, 0.8815], ["O", "18f", 0.0252, 0.2177, 0.3953]], "relaxed_in": "r²SCAN", "starting_structure": "a calculated one from the Alexandria database"}, "ground_state": {"method": "r²SCAN", "program": "dft", "energy_above_hull_meV_per_atom": 4, "band_gap_eV": 0.95, "band_gap_with_spin_orbit_eV": 0.77, "magnetic_order": "antiferromagnetic"}, "notes_on_the_results": {"notes": ["With 2% less and more volume (steps of 0.02 in ln V), and the shape and atoms relaxed, in the same magnetic order, the pressure changes by +3.71 and −3.40 GPa, which is a bulk modulus of 178 GPa. Each 1% of volume changes a by 0.34% and c by 0.31%.", "The r²SCAN gap changes by −6 meV when squeezed and by +4 meV when stretched, so dE/d ln V is 0.25 eV and dE/dP is −1.4 meV per GPa.", "The least direct gap changes by −5 meV when squeezed and by +4 meV when stretched, so its dE/d ln V is 0.21 eV and its dE/dP is −1.2 meV per GPa.", "The integral of the spin density's size, which is 0.16 μB per atom, changes by −0.18% when squeezed and by +0.18% when stretched, so d ln m/d ln V is 0.09.", "A slope of under 1 eV in the volume is within the method's error, so even its sign is unsure.", "The remaining notes are on the crystal's structure and ground state.", "The ground state's band edges weren't searched for again with spin–orbit coupling, so its gap with that may be too wide.", "Without a U, the gap in r²SCAN of a compound with moments on an open d shell can be several times too narrow."]}, "run_times": {"this_property": ["r²SCAN relaxation in a fixed cell, 9 runs (38 atoms, 108 k-points, spin-polarised): from 3.4 min (5 steps) to 7.5 min (6 steps) on 16 vCPUs (AMD EPYC), summing to 46 min.", "r²SCAN single point with band energies, 3 runs (38 atoms, 108 k-points, spin-polarised): from 89 s (bands at 51 k-points) to 2.8 min (bands at 62 k-points) on 16 vCPUs, summing to 5.8 min.", "Together these used 14 vCPU-hours."]}}